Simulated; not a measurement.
{"material": "amorphous SiO₂/largely crystalline HfO₂ with an oxide layer of 50% Al and 50% Eu", "family": "dipole layers between amorphous silica and largely crystalline hafnia", "design": {"dopant": "Eu", "codopant": "Al", "share": 50}, "added_cations_1e14_per_cm2": {"Al": 3.63, "Eu": 3.63}, "method": "Learned potentials made this structure. NEP89 quenched the two films, and PET-MAD relaxed them, and then, with every mass set to 25 u, melted the middle of the stack at 5000 K, held it at 3200 K for 4.5 ps, cooled it to 1400 K in 9 ps and then to 100 K, and relaxed it. r²SCAN in VASP at 420 eV (PAW, Γ point, dipole correction) then relaxed it for up to 12 steps, towards 0.12 eV/Å. Atoms tagged 0 stayed where the potentials put them, and those tagged 2 moved as one body. A threshold shift is the vacuum step of a blank, which is the same stack with a layer of HfO₂, less this stack's. The learned potential is poor for open 4f shells, so it melted Y in place of Eu, and only the DFT relaxation tells the two apart. There Eu is trivalent, with its 4f electrons held in the core, so their levels are left out of the gap. Our DFT code has no PAW file of Eu, Gd or Yb with 4f in the core, so VASP calculated these cells. The undoped ones are our DFT code's.", "check_against_measurements": "This method missed its check: for six elements, differences between mean shifts were 0.32 V off, where 0.25 was allowed and predicting no change gives 0.44. That supports a large change's direction, and not its size. The other quantities are unchecked. Measured with Al alone, in other stacks: +40 mV for each 10¹⁴/cm² (Suarez-Segovia et al., IEEE Electron Device Letters), and +0.12 V for 0.56 nm of its oxide (Zheng et al., IEEE Transactions on Electron Devices, 2022). No measured shift was compared for Eu.", "limits": "There is no silicon channel, gate metal or fixed charge, and the layer was put at the interface by hand. The potentials have no explicit long-range electrostatics. PET-MAD's energies favour large dipoles more than r²SCAN's do, so it probably exaggerates differences between layers. The slab's free faces can set its gap. The melt's height is fixed by an assumed volume for each oxide, which the added thickness mostly repeats.", "note": "This is one small glass. Its step scatters from glass to glass by 0.6 to 1.2 V, depending on the layer, so only the mean of many is a prediction. A state's shares are of its weight inside VASP's PAW spheres, and another division would give other shares.", "zero_of_the_shifts": "The blank only adds HfO₂ to HfO₂, which should shift nothing, yet its vacuum step lies 0.26 ± 0.05 V from that of the stack with no layer, for an unknown cause. So the zero of these shifts is unsure by about that much, and those from the blank were mostly more negative than the measured ones. This layer's mean shift is negative from the blank and positive from the stack with no layer, so the calculation doesn't show which way it moves a threshold.", "threshold_shift_of_all_cells_V": {"mean": -0.202, "standard_error": 0.072, "cells": 128, "mean_from_the_stack_with_no_layer": 0.062}, "r2SCAN": {"vacuum_step_hafnia_less_silica_eV": -1.534, "slab_gap_eV": 4.483, "highest_filled_state_shares": {"Si": 0.0, "O": 0.94, "Hf": 0.0, "Eu": 0.06, "Al": 0.0}, "lowest_empty_state_shares": {"Si": 0.0, "O": 0.15, "Hf": 0.85, "Eu": 0.0, "Al": 0.0}, "threshold_shift_V": -0.307, "largest_force_left_eV_per_angstrom": 0.24, "dopants": {"Al": {"effective_coordination_number": 4.09, "oxygen_bond_angstrom": 1.769, "share_of_its_oxygens_on_Si": 0.4, "share_of_its_oxygens_on_Hf": 0.33}, "Eu": {"effective_coordination_number": 5.65, "oxygen_bond_angstrom": 2.322, "share_of_its_oxygens_on_Si": 0.29, "share_of_its_oxygens_on_Hf": 0.41}}, "Si_O_Si_bridges": 43, "oxygens_on_one_Si": 10, "O_O_bonds": 0}, "structure_from_the_learned_potentials": {"cell_angstrom": [10.5, 10.5, 29.0], "elements": "Si O O O O Si Si O O O Si O Si O O Si Si O Si Si O O O O O O O Si O O Si O O O O O O O Si O Si Si O O Si O Si O O O O Si O O O O Si O O O Si O O Si O O Si O O Si Si Si O O O O Hf O O Hf Hf O O O O O Hf O O O O O Hf O O O Hf O O O O O O Hf O O Hf Hf Hf O O O O O Hf O O Hf Hf Hf O O Hf O O Hf O O O O Hf Hf O O Hf O Hf O Hf Hf O Hf Hf O Eu O O O O Al O O O Al O O O Eu Eu O Al Al O Eu", "tags": "11111010010010001101010101001101001111001001101010010010000111100101101111211121121112111212112221221111212212122111111222222121212211222212222211111111111111111111", "positions_angstrom": [[5.158, 5.946, 16.235], [5.417, 5.483, 11.623], [0.89, 9.869, 12.431], [8.454, 0.868, 13.355], [0.528, 6.485, 12.614], [1.683, 9.349, 5.945], [9.45, 6.034, 9.632], [3.358, 4.165, 8.541], [4.925, 0.256, 5.703], [0.972, 1.725, 14.078], [9.61, 0.079, 6.13], [5.833, 0.377, 8.17], [4.039, 1.698, 11.349], [0.012, 7.313, 8.822], [5.95, 8.423, 5.374], [5.747, 9.278, 8.44], [8.316, 3.174, 9.805], [1.342, 4.027, 12.675], [7.364, 8.308, 6.218], [6.174, 4.037, 11.621], [2.105, 6.207, 7.789], [8.894, 8.003, 13.298], [8.967, 1.576, 5.952], [6.432, 5.973, 15.263], [4.511, 8.769, 7.494], [5.583, 8.882, 9.95], [7.072, 8.589, 7.801], [4.584, 9.181, 5.9], [8.162, 2.073, 11.008], [4.383, 0.126, 11.598], [1.116, 0.447, 8.25], [6.774, 3.895, 13.085], [8.209, 4.13, 6.642], [3.106, 8.949, 5.222], [8.856, 5.435, 13.708], [3.024, 6.186, 12.394], [7.035, 4.098, 10.23], [6.896, 10.06, 11.876], [8.014, 2.541, 6.874], [8.266, 6.064, 8.542], [8.19, 0.657, 11.783], [0.682, 6.831, 7.417], [0.907, 7.991, 6.339], [0.567, 1.777, 11.446], [5.453, 9.443, 11.443], [1.533, 2.036, 8.235], [1.414, 2.414, 12.673], [8.243, 2.182, 8.446], [1.6, 5.268, 10.349], [2.145, 10.183, 7.257], [6.48, 2.259, 6.466], [0.388, 0.155, 11.133], [10.131, 0.107, 7.687], [10.202, 5.732, 6.761], [7.268, 3.47, 15.786], [7.892, 6.78, 6.048], [8.597, 5.654, 6.992], [3.987, 2.076, 7.275], [8.492, 9.428, 5.81], [9.026, 6.506, 11.102], [1.598, 5.47, 12.0], [3.773, 6.491, 9.873], [9.554, 4.3, 9.723], [5.31, 1.259, 6.907], [0.48, 10.253, 5.251], [3.459, 1.862, 9.862], [3.064, 2.584, 8.474], [1.193, 10.363, 9.76], [5.255, 2.711, 11.466], [2.675, 5.5, 9.108], [4.285, 6.578, 11.427], [9.392, 6.606, 12.731], [7.272, 2.805, 19.935], [4.075, 7.059, 15.984], [2.025, 9.326, 21.964], [5.499, 0.422, 18.148], [7.346, 9.542, 18.376], [9.193, 0.377, 18.114], [9.023, 9.326, 21.963], [3.743, 9.408, 18.42], [1.969, 6.796, 19.63], [3.775, 9.0, 23.777], [3.838, 5.447, 20.027], [1.984, 5.361, 18.122], [0.348, 2.749, 19.631], [2.02, 1.353, 21.762], [0.307, 4.025, 18.05], [1.892, 0.32, 18.044], [1.965, 8.288, 18.149], [5.524, 4.074, 21.963], [4.726, 1.695, 15.672], [9.024, 4.078, 21.966], [5.583, 6.986, 19.65], [2.04, 9.959, 14.887], [3.773, 1.307, 23.717], [0.273, 6.559, 23.727], [3.775, 10.438, 22.246], [9.096, 5.413, 18.094], [7.274, 6.558, 23.722], [2.025, 4.077, 21.961], [0.259, 8.014, 19.954], [7.332, 0.245, 20.049], [3.9, 9.869, 16.475], [5.554, 1.674, 19.676], [0.276, 3.748, 23.776], [9.838, 10.289, 15.293], [5.523, 7.853, 23.353], [0.273, 10.44, 22.247], [7.386, 4.251, 18.454], [7.272, 3.748, 23.778], [3.842, 2.782, 19.888], [0.273, 9.001, 23.776], [9.021, 1.354, 21.766], [3.712, 0.212, 20.061], [3.741, 4.241, 18.398], [8.835, 2.916, 18.047], [3.779, 7.921, 19.872], [9.052, 1.641, 19.68], [9.089, 6.84, 19.619], [9.023, 7.854, 23.353], [9.025, 6.605, 21.768], [3.775, 6.557, 23.725], [5.523, 2.602, 23.352], [5.521, 1.353, 21.766], [0.273, 1.307, 23.719], [2.092, 1.61, 19.627], [7.272, 8.999, 23.777], [5.623, 3.124, 18.009], [5.521, 6.601, 21.769], [5.604, 9.625, 14.528], [9.024, 2.602, 23.352], [2.023, 7.855, 23.356], [7.242, 5.475, 20.048], [7.344, 7.999, 19.886], [0.274, 5.192, 22.253], [5.525, 9.324, 21.96], [3.775, 5.191, 22.251], [7.274, 1.306, 23.723], [0.271, 9.433, 18.509], [7.274, 5.19, 22.251], [2.022, 6.605, 21.772], [2.024, 2.602, 23.348], [7.275, 10.44, 22.249], [3.774, 3.748, 23.776], [9.016, 1.666, 16.073], [2.985, 2.052, 12.506], [9.058, 8.334, 18.074], [0.297, 0.225, 20.123], [5.599, 8.433, 18.161], [7.427, 4.763, 14.422], [2.39, 2.839, 17.908], [9.309, 10.33, 10.945], [0.309, 2.873, 16.452], [5.576, 3.089, 16.174], [0.273, 5.499, 20.105], [4.775, 8.056, 12.115], [5.645, 5.757, 17.89], [3.705, 8.624, 14.579], [2.403, 1.32, 16.029], [4.411, 4.444, 16.2], [0.588, 10.41, 14.063], [5.466, 0.099, 16.063], [7.241, 10.441, 16.39], [7.849, 9.482, 14.335]]}, "structure_after_r2SCAN": {"cell_angstrom": [10.5, 10.5, 29.0], "elements": "Si O O O O Si Si O O O Si O Si O O Si Si O Si Si O O O O O O O Si O O Si O O O O O O O Si O Si Si O O Si O Si O O O O Si O O O O Si O O O Si O O Si O O Si O O Si Si Si O O O O Hf O O Hf Hf O O O O O Hf O O O O O Hf O O O Hf O O O O O O Hf O O Hf Hf Hf O O O O O Hf O O Hf Hf Hf O O Hf O O Hf O O O O Hf Hf O O Hf O Hf O Hf Hf O Hf Hf O Eu O O O O Al O O O Al O O O Eu Eu O Al Al O Eu", "tags": "11111010010010001101010101001101001111001001101010010010000111100101101111211121121112111212112221221111212212122111111222222121212211222212222211111111111111111111", "positions_angstrom": [[5.642, 5.932, 16.1], [5.654, 5.639, 11.485], [1.105, 9.781, 12.338], [8.625, 0.942, 13.359], [0.768, 6.514, 12.58], [1.683, 9.349, 5.945], [9.506, 6.011, 9.575], [3.358, 4.165, 8.541], [4.925, 0.256, 5.703], [1.012, 1.642, 14.002], [9.61, 0.079, 6.13], [5.833, 0.377, 8.17], [4.125, 1.763, 11.333], [0.012, 7.313, 8.822], [5.95, 8.423, 5.374], [5.747, 9.278, 8.44], [8.418, 3.175, 9.767], [1.467, 3.999, 12.674], [7.364, 8.308, 6.218], [6.277, 4.133, 11.552], [2.105, 6.207, 7.789], [9.031, 7.736, 13.307], [8.967, 1.576, 5.952], [6.884, 6.017, 15.093], [4.511, 8.769, 7.494], [5.655, 8.908, 9.96], [7.072, 8.589, 7.801], [4.584, 9.181, 5.9], [8.325, 2.101, 10.995], [4.586, 0.231, 11.587], [1.116, 0.447, 8.25], [6.866, 3.952, 13.016], [8.209, 4.13, 6.642], [3.106, 8.949, 5.222], [9.263, 5.129, 13.542], [3.244, 6.07, 12.362], [7.14, 4.09, 10.175], [7.063, 10.088, 11.842], [8.014, 2.541, 6.874], [8.266, 6.064, 8.542], [8.333, 0.706, 11.792], [0.682, 6.831, 7.417], [0.907, 7.991, 6.339], [0.709, 1.737, 11.394], [5.596, 9.498, 11.448], [1.533, 2.036, 8.235], [1.505, 2.388, 12.642], [8.243, 2.182, 8.446], [1.659, 5.233, 10.362], [2.145, 10.183, 7.257], [6.48, 2.259, 6.466], [0.521, 0.11, 11.111], [10.131, 0.107, 7.687], [10.202, 5.732, 6.761], [7.718, 3.494, 15.646], [7.892, 6.78, 6.048], [8.597, 5.654, 6.992], [3.987, 2.076, 7.275], [8.492, 9.428, 5.81], [9.186, 6.397, 11.082], [1.777, 5.432, 11.996], [3.796, 6.512, 9.838], [9.653, 4.283, 9.607], [5.31, 1.259, 6.907], [0.48, 10.253, 5.251], [3.471, 1.861, 9.87], [3.064, 2.584, 8.474], [1.26, 10.309, 9.718], [5.223, 2.909, 11.404], [2.675, 5.5, 9.108], [4.412, 6.618, 11.348], [9.634, 6.436, 12.669], [7.832, 2.785, 19.688], [4.505, 7.011, 15.967], [2.584, 9.335, 21.72], [5.902, 0.434, 17.934], [7.918, 9.507, 18.168], [9.722, 0.346, 17.89], [9.582, 9.335, 21.718], [4.272, 9.4, 18.254], [2.507, 6.802, 19.403], [4.334, 9.009, 23.532], [4.409, 5.444, 19.82], [2.532, 5.346, 17.946], [0.88, 2.728, 19.403], [2.58, 1.362, 21.518], [0.846, 4.036, 17.862], [2.388, 0.321, 17.864], [2.491, 8.284, 17.952], [6.083, 4.083, 21.718], [5.196, 1.676, 15.508], [9.584, 4.087, 21.722], [6.134, 6.979, 19.433], [2.44, 9.981, 14.726], [4.333, 1.316, 23.472], [0.832, 6.568, 23.483], [4.335, 10.448, 22.002], [9.646, 5.393, 17.88], [7.833, 6.567, 23.478], [2.584, 4.087, 21.717], [0.792, 7.994, 19.724], [7.857, 0.241, 19.803], [4.306, 9.836, 16.322], [6.09, 1.67, 19.452], [0.836, 3.757, 23.532], [10.185, 10.115, 15.156], [6.083, 7.863, 23.108], [0.832, 10.45, 22.003], [7.944, 4.212, 18.223], [7.832, 3.757, 23.534], [4.389, 2.771, 19.703], [0.832, 9.011, 23.531], [9.581, 1.363, 21.522], [4.239, 0.206, 19.868], [4.274, 4.218, 18.231], [9.395, 2.903, 17.799], [4.316, 7.896, 19.65], [9.598, 1.628, 19.426], [9.629, 6.821, 19.388], [9.582, 7.863, 23.109], [9.584, 6.614, 21.524], [4.334, 6.567, 23.48], [6.082, 2.611, 23.108], [6.081, 1.362, 21.522], [0.833, 1.317, 23.475], [2.626, 1.605, 19.42], [7.831, 9.008, 23.533], [6.147, 3.11, 17.829], [6.081, 6.61, 21.525], [5.927, 9.603, 14.396], [9.583, 2.612, 23.108], [2.582, 7.864, 23.112], [7.806, 5.458, 19.814], [7.896, 7.975, 19.664], [0.833, 5.202, 22.009], [6.084, 9.333, 21.716], [4.334, 5.201, 22.007], [7.834, 1.316, 23.479], [0.799, 9.425, 18.296], [7.834, 5.199, 22.006], [2.582, 6.614, 21.527], [2.583, 2.612, 23.104], [7.834, 10.45, 22.005], [4.333, 3.758, 23.532], [9.56, 1.711, 15.696], [3.082, 2.02, 12.539], [9.594, 8.305, 17.862], [0.83, 0.213, 19.904], [6.137, 8.446, 17.982], [7.762, 4.718, 14.272], [2.928, 2.838, 17.75], [9.437, 10.313, 11.005], [0.908, 2.909, 16.254], [6.047, 3.057, 16.015], [0.819, 5.486, 19.878], [4.856, 8.104, 12.076], [6.207, 5.734, 17.704], [4.045, 8.519, 14.474], [2.858, 1.379, 15.851], [4.908, 4.423, 16.048], [0.937, 10.282, 13.979], [5.872, 0.074, 15.955], [7.645, 10.363, 16.267], [8.163, 9.389, 14.247]]}, "run_times": ["melt and quench of 2 cells with the learned potential PET-MAD, 64 runs (164 atoms): 2,429 to 6,359 s each on 4 vCPUs (AMD EPYC, Intel Xeon).", "r²SCAN relaxation in VASP, 128 runs (164 atoms): 1,006 to 4,947 s each on 16 vCPUs (AMD EPYC, Intel Xeon).", "HSE06 single point in VASP, 4 runs (164 atoms): 1,212 to 1,855 s each on 16 vCPUs (AMD EPYC)."]}